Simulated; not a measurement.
{"formula": "MgTe", "space_group": "F-43m", "property": "point defect", "of": {"defect": "Cu on Mg's site"}, "method": {"name": "r²SCAN+rVV10 supercell at one k-point, searched from several starting structures in PBEsol, corrected for its size, and set against HSE06's band edges", "program": "VASP 6.6.1, with our DFT code for the band edges and the permittivity, our DFT code for the search for higher spins, and pydefect 0.10.1 for the correction", "known_error": "Twenty-four acceptors' levels were 0.26 eV from measured ones on average, and mostly too deep; formation energies were 0.5 eV off for Schottky and Frenkel pairs, nearly all in halides, and a like calculation of neutral oxygen vacancies was 0.8 eV off."}, "notes": ["Charges from +3 to −3 were calculated, in a supercell of 54 atoms whose images lie 13.7 Å apart. There, at one mean-value k-point, away from Γ, VASP relaxed 20 defect structures with PBEsol, and then, with r²SCAN+rVV10, the best at each charge that the defect held. A relaxation stops, often at its first step in the second functional, once it is predicted to gain under 4 meV more in the first or 8 meV in the second, and that gain is counted. One that runs out of steps may have up to 50 meV left. The size correction (after Kumagai and Oba) uses a static permittivity of 7.2.", "Where Cu has a partly filled d or f shell, its levels are less sure, since r²SCAN misplaces such a shell.", "The remaining notes are on the crystal's structure and ground state.", "The gap in r²SCAN+rVV10 is typically 20 to 30% too narrow, by our tests.", "With spin–orbit coupling a gap in r²SCAN+rVV10 is usually too narrow, so it needn't be nearer the real one than the gap without."], "caution": "Some of these results are doubtful; see the notes after them.", "values": {"host_band_gap_eV": 3.33, "stable_charges": null, "transition_levels": [{"charges": "+1/0", "above_valence_band_eV": null, "below_conduction_band_eV": null}, {"charges": "0/-1", "above_valence_band_eV": 1.09, "below_conduction_band_eV": 2.24}], "formation_energy_with_fermi_level_at_valence_band_top_eV": {"+1": null, "0": 1.01, "-1": 2.09}, "formation_energy_with_fermi_level_in_mid_gap_eV": 0.43, "growth_for_these_energies": {"favours_the_defect": "most", "chemical_potentials_from_elements_at_0_K_eV": {"Cu": -0.07, "Mg": -1.97}, "in_equilibrium_with": ["solid MgTe₂ from the Materials Project", "solid Cu₅Te₄ from our own calculations"]}, "unpaired_electrons": {"+1": null, "0": 1, "-1": 0}, "capture_of_a_carrier": {"charge_before": 0, "captures": "electron", "zero_phonon_line_eV": 2.24, "relaxation_energy_eV": 0.23, "mean_phonon_energy_meV": 30, "huang_rhys_factor": null, "classical_barrier_to_nonradiative_capture_eV": null, "emission_peak_if_radiative_eV": 2.02, "emission_width_at_300_K_eV": 0.27}}, "structure": {"cell": {"a": 6.441}, "sites": [["Mg", "4a", 0, 0, 0], ["Te", "4c", 0.25, 0.25, 0.25]], "relaxed_in": "r²SCAN+rVV10", "starting_structure": "a calculated one from the Open Quantum Materials Database"}, "ground_state": {"method": "r²SCAN+rVV10", "program": "our DFT code", "energy_above_hull_meV_per_atom": 0, "magnetic_order": "none"}, "notes_on_the_results": {"notes": ["Aligned by the mean electrostatic potential, HSE06's valence-band top lies 0.27 eV below r²SCAN+rVV10's, and its conduction-band bottom 0.02 eV below r²SCAN+rVV10's, whose gap is 3.08 eV with the supercell's settings. These values leave out spin–orbit coupling, which narrows the ground state's gap by 0.26 eV. Unless it is said below, a deep level stays put while those edges move, so its depth changes by that edge's shift.", "At a charge of −1, it has 4 Te at 2.63 Å, where Mg had 4 Te at 2.79 Å. At a charge of 0, with one unpaired electron and 75% of the atoms' spin on one Cu and two Te, it has 4 Te at 2.63 Å, where Mg had 4 Te at 2.79 Å. At a charge of +1, with two unpaired electrons and 56% of the atoms' spin on one Cu and two Te, it has 4 Te at 2.56 to 2.65 Å, where Mg had 4 Te at 2.79 Å.", "Where a closed shell's last filled and first empty orbitals lay close in energy and were at least partly localised, our DFT code relaxed it in r²SCAN+rVV10 both without spin and as a triplet. For the charge of +3, where they lay 0.12 eV apart, the triplet puts a hole into the valence band, and so isn't counted as a state of the defect; its total energy is 0.02 eV lower than the closed shell's. With the true, wider gap the defect might hold such a triplet, so the spin at +3 is unsure in r²SCAN+rVV10. For the charge of +1, where they lay 0.08 eV apart, the triplet was then relaxed in VASP too, and there it lies 0.07 eV lower than the closed shell, and so takes its place. So the spin at +1 is unsure in r²SCAN+rVV10. No state with opposed spins and no net moment was sought.", "At a charge of 0 the defect can capture an electron from the conduction-band bottom, which frees 2.24 eV. The atoms then move, by 2.3 amu^½ Å in mass-weighted distance, and give 0.23 eV to phonons, so the emission peaks at 2.02 eV. Of that relaxation, 0.10 eV is the correction for the cell's size, mostly for the ions' polarisation beyond it. The motion and its forces are only those within the cell. By the forces that set off that motion, the phonons' mean energy is 30 meV. That makes the band 0.19 eV wide at half its height in the cold, and 0.27 eV at 300 K. The classical barrier to capture and the Huang–Rhys factor are too sensitive to the small forces that were left on the initial structure to be given. Any error in HSE06's gap passes into these energies. Stiff modes rule the phonons' mean energy, so a Huang–Rhys factor made from it would be a lower bound. In our tests in GaN, this method's emission peaks were 0.15 to 0.9 eV too low.", "This method gives each carrier all of its band edge's move from r²SCAN to HSE06, or none of it, though a carrier may really take a part. Carriers that several atoms near the defect share are given none, which may leave the calculated state too low at a charge of +3, +1 and 0. Carriers in a wide orbital are given all of it, which raises the calculated state by 0.5 eV at a charge of +3, and may be too much. So the energy at a charge of +3 or +1 turns on that, and isn't settled. That leaves the list of stable charges and the level (+1/0) unsettled.", "These numbers aren't settled, and are only for information. The charges that came out stable are +1, 0 and −1. With the Fermi level at the valence-band top, the formation energy came out at 2.08 eV at a charge of +3 and 0.72 eV at +1. Counted from the valence-band top, the runs put the level (+1/0) at 0.28 eV.", "With the Fermi level less than 1.24 eV below the conduction-band bottom its energy is below zero, so it would form until it had pushed the Fermi level back.", "Each charge's spin was chosen in PBEsol, unless a triplet was run as above, and at a k-point that splits degenerate levels, so a higher one may be the true one. Only the nearest neighbours are listed, so longer bonds may be left out. HSE06 often makes so wide a gap too narrow, by a few tenths of an eV or, in the widest, by over 2 eV, so levels may lie further from one edge or both than is given, and one just inside the true gap may be missed. The edges' error also passes into the formation energies of charged states, and of those with a shallow or localised carrier."]}, "run_times": {"this_property": ["Our DFT code, r²SCAN single point, 2 runs (2 atoms): 3 s (5×5×5 k-mesh) and 4 s (8×8×8 k-mesh) on 4 vCPUs (Intel Xeon).", "Our DFT code, r²SCAN single point with band energies, 3 runs (2 atoms): from 3 s (5×5×5 k-mesh, bands at 11 k-points) to 6 s (7×7×7 k-mesh, bands at 4 k-points) on 4 vCPUs, summing to 13 s.", "Our DFT code, HSE06 single point (2 atoms, 4×4×4 k-mesh): 6 s on 16 vCPUs (AMD EPYC).", "Our DFT code, r²SCAN DFPT Γ-point phonons, permittivity and Born charges with their ground state (2 atoms, 5×5×5 k-mesh, further k-points of its own for the field's response): 11 s on 4 vCPUs (AMD EPYC).", "pydefect, finite-size charge corrections, 27 runs: 2 to 4 s each on 4 vCPUs, summing to 62 s.", "Our DFT code, r²SCAN+rVV10 relaxation of a supercell's atoms, to compare its spins, 4 runs (54 atoms, 1 k-point): from 2.5 min (1 step) to 11 min (spin-polarised, 4 steps) on 4 vCPUs (Intel Xeon), summing to 28 min.", "Its runs, timed or not, include those on the perfect crystal, and any on an element, but not those behind its hull of competing phases."]}}